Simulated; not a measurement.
{"reaction": "[Ru(H₂O)₆]³⁺ + CO₃²⁻ ⇌ [Ru(HCO₃)(OH)(H₂O)₄]⁺ + H₂O", "what": "Binding of CO₃²⁻, to give Ru(III) with 1 × carbonate, at a net charge of +1", "ligand": {"name": "carbonate", "as_a_neutral_molecule": "H₂CO₃", "SMILES_without_its_movable_protons,_and_with_its_donors_numbered": "[O-:1]C([O-:2])=[O:3]"}, "about": "An equilibrium in water at 25 °C and infinite dilution, of the sort that decides what wet etches, cleans and polishes dissolve and keep in solution. A complex here has one central atom, and is given in its lowest form found, with whatever number of bound waters that has. Ions and ligands are crossed to fill series, so many of these species would really precipitate, polymerise or react further, or form too slowly to be seen, and none of that is considered.", "series": ["Binding of CO₃²⁻, to give M(III) with 1 × carbonate, at a net charge of +1", "Binding of L, with a charge of −2, to give Ru(III) with 1 × L, at a net charge of +1", "Binding of CO₃²⁻, to give Ru(III) with n × carbonate, at a net charge of +3 − 2n"], "method": {"solvent": "There are two models of the water, both inside a continuum. The fuller one gives each solute 12 explicit outer waters, beyond any that are bound to its centre. The other has no outer waters. The continuum has no hydrogen bonds, and hydrates small or highly charged ions too weakly, so without outer waters a reaction that neutralises charge is often too favourable by many powers of ten.", "structures": "The learned potential OrbMol-v2, with a cheap continuum and corrections from DFT, searched the number of bound waters, the donors, the protons' places, the shape and the conformation. The lowest forms were then relaxed in B3LYP-D4 by PySCF, in C-PCM water with SMD's radii, with def2-SVP on H to F, def2-TZVP on heavier atoms (less the main groups' f functions), and diffuse functions on N, chalcogens and halogens. They were ranked by their free energy in ωB97M-V, the main method, less 8 kJ/mol for each bound water, which is our estimate of its gain from outer waters. The lowest was given outer waters, as were any close second and any likely form with one or two more bound waters, which may last only among outer ones. The lowest of those was then taken, by that method and the potential's vibrations, or by DFT's own where those were in doubt. It's used in every method. The model with no outer waters uses the form from which that cluster was begun, which needn't be its own lowest. Except under its clusters, a species is described below as it is with no outer waters.", "outer_waters": "The learned potential searched about 250 arrangements of the outer waters on that form, and B3LYP-D4 relaxed the whole of the likeliest cluster in which the solute keeps its protons and ligands. Its vibrations are from one-sided differences of DFT's forces, less the potential's estimate of their anharmonic error. A solute X has the chemical potential of X(H₂O)₁₂, less that of (H₂O)₁₂ at a twelfth of the liquid's concentration. One minimum so stands for the liquid's many arrangements. Bound waters may come off as it relaxes, which leaves more than 12 outer ones, and those further ones are subtracted at water's own chemical potential. The solute's conformation isn't searched again among the waters, so it may keep an inner hydrogen bond that they would really open. A free ligand, or an ion with only water's ligands, usually has the mean of two or three independent searches. Any CCSD(T) value with outer waters is ωB97M-V's, plus what CCSD(T) changes in the reaction without them, in which each proton is for this counted as H₃O⁺ less H₂O. There is none if a species has another form among the waters.", "free_energies": "All methods share the terms for nuclear motion: a rigid rotor with B3LYP-D4's unscaled harmonic vibrations, from differences of its forces, with Grimme's free-rotor entropy for modes under about 100 cm⁻¹. Small imaginary wavenumbers, which waters' nearly free turns often give, count as real. The terms include the spin's multiplicity and the symmetry number, which for a complex and its clusters is that of its donors on the nearest ideal polyhedron, halved if it's chiral and its ligand isn't. A linear complex has the whole molecule's, if that is larger. Other forms, conformers and orbital degeneracy aren't counted. Solutes are at 1 mol/L, and water is the pure liquid.", "energies": "Final energies are single points by PySCF, in the def2-TZVPD basis with density fitting, in SMD's continuum of water at 25 °C, with SMD18's radii for Br and I and at least 2 Å for each metal. Elements past Kr have def2's scalar-relativistic core potentials, and there is no other relativity, no spin–orbit coupling and no counterpoise correction. The second continuum is C-PCM, with 1.2 times the van der Waals radii (1.32 Å for H, and at least 2.4 Å for metals) and no surface tensions. The values in a vacuum are on the same structures. There most ions with two or more negative charges don't bind their last electrons, which only the basis holds in. Open shells are unrestricted. Several fillings of the centre's open shell were tried where its levels lie close.", "water": "With outer waters, a water molecule's chemical potential is the step from (H₂O)₁₂ to (H₂O)₁₃, by the means of about 16 searches of each. Without them, it's that of one molecule in the continuum, at 55.34 mol/L.", "properties": "Charges, spins and Wiberg's bond orders are of ωB97M-V's orbitals in SMD, in intrinsic atomic orbitals that are built on the free atoms' Hartree–Fock orbitals. The frontier levels are that calculation's too, where the lowest empty one is often a diffuse state, and the dipole is about the centre of mass.", "tests": "Of 464 species that were searched again with twice the starts, 13 came out over 14 kJ/mol lower with outer waters, which is 2.5 powers of ten in a constant, and 13 as much higher. The largest fall was 25 kJ/mol. Of 925 searches of outer waters on ions that had several, 1 ended over 25 kJ/mol above their middle one, or the lower of two. Such a stray is left out, but wouldn't be noticed in a complex with a ligand, which nearly always has only one. In 189 reactions with no outer waters, ωB97M-V/def2-QZVPPD was 2.9 kJ/mol from the main method on average (4.2% of their free energies' mean size). In 189 reactions with no outer waters, ωB97M-V by Psi4 was 0.9 kJ/mol from the main method on average (1.3% of their free energies' mean size).", "runs": "The runs below include those on rival forms, whose warnings needn't apply to the forms that are used."}, "results": [{"model": "with 12 outer waters", "equation": "[Ru(H₂O)₆]³⁺ + CO₃²⁻ ⇌ [Ru(HCO₃)(OH)(H₂O)₄]⁺ + H₂O", "known_error": "Against 553 binding constants that were measured, or follow from measured constants, ωB97M-V's values with 12 outer waters were 2.5 powers of ten off on average (50% of their mean size), with a mean error of +1.8. The other methods' average misses were: PBE0-D3(BJ) 3.3, r²SCAN-D4 2.9, CCSD(T) 2.5 (on 131). Between like-charged cases that differ only in the ion or the ligand, the 2741 changes were off by 67% of their measured mean size, and 92% of the 1754 of a power of ten or more had the right sign. Within one oxidation state, the 2708 changes were off by 67% of their measured mean size, and 92% of the 1736 of a power of ten or more had the right sign. The check of ωB97M-V, whose marks were 2 powers of ten, 50% and 85%, was missed. For the 172 with a ligand that we class, like this one, as binding by two donors, the mean error was +2.3, with a standard deviation of 1.8. For the 22 with this case's charges, the mean error was +1.6, with a standard deviation of 1.7. For the 5 with this ligand, the mean error was +3.2, with a standard deviation of 1.6. Too few have this ion to give an error for those.", "scatter": "Independent searches of one solute's outer waters scatter by about 6 kJ/mol, which here is a standard deviation of about 1.3 in the value.", "log₁₀ K of binding": {"ωB97M-V": 14.1, "PBE0-D3(BJ)": 14.3, "r²SCAN-D4": 14.6}, "agreement": "The 3 methods agree in sign, and span 0.5, or 4% of ωB97M-V's value. They share the structures and the model of the water, whose errors aren't in that spread."}, {"model": "with no outer waters", "equation": "[Ru(H₂O)₆]³⁺ + CO₃²⁻ ⇌ [Ru(HCO₃)(OH)(H₂O)₄]⁺ + H₂O", "known_error": "Against 553 binding constants that were measured, or follow from measured constants, ωB97M-V's values with no outer waters were 9.3 powers of ten off on average (185% of their mean size), with a mean error of +9.3. The other methods' average misses were: PBE0-D3(BJ) 10.0, r²SCAN-D4 10.1, LC-ωPBE-D3(BJ) 10.4, CCSD(T) 9.1 (on 188). Between like-charged cases that differ only in the ion or the ligand, the 2741 changes were off by 121% of their measured mean size, and 93% of the 1754 of a power of ten or more had the right sign. Within one oxidation state, the 2708 changes were off by 120% of their measured mean size, and 93% of the 1736 of a power of ten or more had the right sign. The check of ωB97M-V, whose marks were 2 powers of ten, 50% and 85%, was missed. For the 172 with a ligand that we class, like this one, as binding by two donors, the mean error was +9.8, with a standard deviation of 4.6. For the 22 with this case's charges, the mean error was +14.4, with a standard deviation of 6.3. For the 5 with this ligand, the mean error was +12.5, with a standard deviation of 2.1. Too few have this ion to give an error for those.", "log₁₀ K of binding": {"ωB97M-V": 34.6, "PBE0-D3(BJ)": 35.8, "r²SCAN-D4": 38.0, "LC-ωPBE-D3(BJ)": 33.5}, "agreement": "The 4 methods agree in sign, and span 4.5, or 13% of ωB97M-V's value. They share the structures and the model of the water, whose errors aren't in that spread.", "in_another_continuum": {"ωB97M-V in C-PCM": 56.5}}], "free_energy's_parts_kJ_per_mol": {"ωB97M-V energy in a vacuum": -2847.9, "ωB97M-V SMD solvation": 2648.8, "B3LYP-D4 nuclear motion, with spin and symmetry": 1.7, "total with no outer waters": -197.4, "ωB97M-V change to the model with outer waters": 116.9, "total with 12 outer waters": -80.5}, "species": [{"species": "[Ru(H₂O)₆]³⁺", "spin": "doublet", "spins_tried": ["doublet"], "ωB97M-V_⟨S²⟩": 0.752, "coordination_number": 6, "shape": "octahedral", "bonds_to_the_centre": [{"donor": "H₂O", "B3LYP-D4_lengths_Å": [2.025, 2.026, 2.033, 2.034, 2.084, 2.084], "ωB97M-V_bond_orders": [0.41, 0.41, 0.41, 0.41, 0.35, 0.35]}], "ωB97M-V_charges_e": {"Ru": 1.47, "H₂O, on average": 0.26}, "ωB97M-V_spin_on_the_centre": 0.92, "most_positive_proton": {"on": "O", "ωB97M-V_charge_e": 0.459, "B3LYP-D4_bond_length_Å": 0.975}, "ωB97M-V_levels_eV": {"highest filled": -10.667, "lowest empty": -1.834}, "ωB97M-V_dipole_D": 0.03, "ωB97M-V_SMD_solvation_energy_kJ_per_mol": -1990.6, "B3LYP-D4_zero_point_energy_kJ_per_mol": 409.2, "symmetry_number": 24, "searched": {"relaxations by the learned potential": 396, "constitutions ranked by DFT": 6, "forms that DFT began to relax": 10}, "its_clusters_with_outer_waters": [{"hydrogen_bonds_given_to_the_outer_waters": 12, "hydrogen_bonds_taken_from_them": 2, "ωB97M-V_charge_on_them_e": 0.99, "B3LYP-D4_bonds_to_the_centre_Å": {"H₂O": [2.018, 2.02, 2.039, 2.05, 2.105, 2.11]}, "ωB97M-V_chemical_potential_less_that_with_no_outer_waters_kJ_per_mol": -108.7}, {"hydrogen_bonds_given_to_the_outer_waters": 12, "hydrogen_bonds_taken_from_them": 2, "ωB97M-V_charge_on_them_e": 0.98, "B3LYP-D4_bonds_to_the_centre_Å": {"H₂O": [2.026, 2.027, 2.041, 2.057, 2.096, 2.103]}, "ωB97M-V_chemical_potential_less_that_with_no_outer_waters_kJ_per_mol": -104.3}, {"hydrogen_bonds_given_to_the_outer_waters": 12, "hydrogen_bonds_taken_from_them": 2, "ωB97M-V_charge_on_them_e": 1.02, "B3LYP-D4_bonds_to_the_centre_Å": {"H₂O": [2.021, 2.027, 2.031, 2.058, 2.094, 2.121]}, "ωB97M-V_chemical_potential_less_that_with_no_outer_waters_kJ_per_mol": -104.6}]}, {"species": "CO₃²⁻", "spin": "singlet", "ωB97M-V_most_negative_donor's_charge_e": -0.93, "ωB97M-V_levels_eV": {"highest filled": -8.103, "lowest empty": 1.216}, "ωB97M-V_dipole_D": 0.0, "ωB97M-V_SMD_solvation_energy_kJ_per_mol": -1076.3, "B3LYP-D4_zero_point_energy_kJ_per_mol": 35.7, "symmetry_number": 6, "searched": {"relaxations by the learned potential": 132, "constitutions ranked by DFT": 1, "forms that DFT began to relax": 3}, "its_clusters_with_outer_waters": [{"hydrogen_bonds_given_to_the_outer_waters": 0, "hydrogen_bonds_taken_from_them": 8, "ωB97M-V_charge_on_them_e": -0.66, "ωB97M-V_chemical_potential_less_that_with_no_outer_waters_kJ_per_mol": -55.6}, {"hydrogen_bonds_given_to_the_outer_waters": 0, "hydrogen_bonds_taken_from_them": 8, "ωB97M-V_charge_on_them_e": -0.66, "ωB97M-V_chemical_potential_less_that_with_no_outer_waters_kJ_per_mol": -47.8}, {"hydrogen_bonds_given_to_the_outer_waters": 0, "hydrogen_bonds_taken_from_them": 7, "ωB97M-V_charge_on_them_e": -0.65, "ωB97M-V_chemical_potential_less_that_with_no_outer_waters_kJ_per_mol": -48.0}]}, {"species": "[Ru(HCO₃)(OH)(H₂O)₄]⁺", "spin": "doublet", "spins_tried": ["doublet"], "ωB97M-V_⟨S²⟩": 0.753, "coordination_number": 6, "shape": "octahedral", "opposite_each_other": ["H₂O and H₂O", "H₂O and O of HCO₃", "H₂O and OH"], "bonds_to_the_centre": [{"donor": "O of HCO₃", "B3LYP-D4_lengths_Å": [2.024], "ωB97M-V_bond_orders": [0.44]}, {"donor": "OH", "B3LYP-D4_lengths_Å": [1.919], "ωB97M-V_bond_orders": [0.77]}, {"donor": "H₂O", "B3LYP-D4_lengths_Å": [2.09, 2.098, 2.114, 2.133], "ωB97M-V_bond_orders": [0.32, 0.34, 0.31, 0.27]}], "ωB97M-V_charges_e": {"Ru": 1.35, "HCO₃": -0.59, "H₂O, on average": 0.18, "OH": -0.47}, "ωB97M-V_spin_on_the_centre": 0.85, "the_ligands'_movable_protons_are_on": {"O": 1}, "most_positive_proton": {"on": "O", "ωB97M-V_charge_e": 0.447, "B3LYP-D4_bond_length_Å": 0.973}, "ωB97M-V_levels_eV": {"highest filled": -9.327, "lowest empty": -0.574}, "ωB97M-V_dipole_D": 14.82, "ωB97M-V_SMD_solvation_energy_kJ_per_mol": -387.2, "B3LYP-D4_zero_point_energy_kJ_per_mol": 380.8, "symmetry_number": 1, "searched": {"relaxations by the learned potential": 704, "constitutions ranked by DFT": 48, "forms that DFT began to relax": 26}, "B3LYP-D4_atoms_Å": "Ru 0.000 0.000 0.000; O -1.147 -1.465 -0.796; C -1.229 -1.756 -2.048; O -0.635 -1.203 -2.984; O -2.054 -2.772 -2.343; O 0.818 0.609 -1.834; O 1.512 -1.157 0.242; O -1.635 1.325 -0.348; O -0.867 -0.548 1.849; O 0.982 1.600 0.920; H -2.455 -3.125 -1.529; H 0.380 -0.022 -2.480; H 1.773 0.429 -1.882; H 1.419 -1.697 1.046; H -2.135 1.612 0.435; H -1.439 2.129 -0.859; H -1.455 -1.320 1.768; H -0.220 -0.788 2.536; H 1.761 1.937 0.444; H 1.265 1.453 1.839", "its_clusters_with_outer_waters": [{"hydrogen_bonds_given_to_the_outer_waters": 9, "hydrogen_bonds_taken_from_them": 4, "ωB97M-V_charge_on_them_e": 0.48, "B3LYP-D4_bonds_to_the_centre_Å": {"O of HCO₃": [2.024], "OH": [1.975], "H₂O": [2.059, 2.085, 2.108, 2.112]}, "ωB97M-V_chemical_potential_less_that_with_no_outer_waters_kJ_per_mol": -48.5}], "the_first_cluster's_B3LYP-D4_atoms_Å": "Ru 0.000 0.000 0.000; O -1.246 -1.127 -1.130; C -1.241 -1.259 -2.407; O -0.548 -0.609 -3.214; O -2.079 -2.188 -2.873; O 1.116 0.703 -1.650; O 1.229 -1.531 0.216; O -1.255 1.607 -0.288; O -1.167 -0.751 1.586; O 1.155 1.199 1.255; H -2.520 -2.653 -2.097; H 0.581 0.343 -2.416; H 1.987 0.215 -1.684; H 0.712 -2.340 0.385; H -2.241 1.565 -0.135; H -0.926 2.546 -0.177; H -1.071 -1.745 1.575; H -0.815 -0.419 2.456; H 2.145 1.115 1.118; H 0.956 1.001 2.203; O -3.897 1.458 -0.045; H -4.266 2.039 0.638; H -4.036 0.540 0.293; O 3.088 -1.572 2.158; H 3.659 -2.334 1.978; H 2.383 -1.590 1.450; O -3.101 -3.340 -0.693; H -3.517 -2.612 -0.176; H -3.766 -4.068 -0.748; O 0.152 0.350 3.627; H -0.222 0.922 4.314; H 0.751 -0.301 4.086; O 3.767 0.816 0.910; H 3.807 0.437 0.009; H 3.749 0.011 1.476; O -0.915 -3.354 1.049; H -0.974 -4.062 1.707; H -1.673 -3.493 0.431; O 3.254 -0.837 -1.359; H 3.551 -1.405 -2.085; H 2.608 -1.365 -0.819; O -4.869 -5.437 -0.913; H -5.060 -5.871 -0.066; H -5.740 -5.179 -1.255; O -0.323 4.076 -0.086; H -0.088 4.293 0.829; H 0.541 3.927 -0.550; O 1.893 -1.443 4.594; H 2.361 -1.580 3.730; H 1.486 -2.298 4.802; O -3.871 -1.132 0.861; H -2.984 -0.972 1.252; H -4.453 -1.327 1.612; O 1.886 3.377 -1.507; H 2.710 3.368 -0.996; H 1.637 2.429 -1.600"}], "run_times": ["a search by a learned potential (OrbMol-v2, with a cheap continuum), with single points by B3LYP-D4 in C-PCM water in PySCF, 6 runs (3 to 23 atoms): 18 to 493 s each on 8 vCPUs (AMD EPYC).", "relaxation of the likeliest forms by B3LYP-D4 in C-PCM water, in PySCF, 6 runs (17 to 20 atoms): 747 to 3,257 s each on 8 vCPUs (AMD EPYC, Intel Xeon).", "a search by a learned potential (OrbMol-v2, with a cheap continuum), with single points and forces by B3LYP-D4 in C-PCM water in PySCF, 3 runs (19 to 20 atoms): 160 to 671 s each on 8 vCPUs (AMD EPYC, Intel Xeon).", "relaxation of the likeliest forms by B3LYP-D4 in C-PCM water, in PySCF, 2 runs (3 to 4 atoms): 17 to 41 s each on 4 vCPUs (AMD EPYC, Intel Xeon).", "vibrations by B3LYP-D4 in C-PCM water, in PySCF, 2 runs (3 to 4 atoms): 5 to 15 s each on 4 vCPUs (AMD EPYC, Intel Xeon).", "def2-TZVPD single points in PySCF, in four functionals in SMD water, and in ωB97M-V also in C-PCM and a vacuum, 17 runs (3 to 20 atoms): 11 to 1,286 s each on 4 vCPUs (AMD EPYC, Intel Xeon).", "vibrations by B3LYP-D4 in C-PCM water, in PySCF, 2 runs (19 to 20 atoms): 388 to 472 s each on 16 vCPUs (AMD EPYC, Intel Xeon).", "a search of outer waters by a learned potential (OrbMol-v2, with a cheap continuum), 7 runs (40 to 56 atoms): 610 to 1,204 s each on 32 vCPUs (AMD EPYC).", "relaxation with outer waters by B3LYP-D4 in C-PCM water, in PySCF, 6 runs (40 to 55 atoms): 580 to 1,447 s each on 16 vCPUs (AMD EPYC, Intel Xeon).", "vibrations with outer waters by B3LYP-D4 in C-PCM water, in PySCF, 16 runs (40 to 56 atoms): 899 to 2,255 s each on 32 vCPUs (AMD EPYC, Intel Xeon).", "def2-TZVPD single points in PySCF, in three functionals in SMD water, 3 runs (55 atoms): 1,145 to 2,246 s each on 16 vCPUs (AMD EPYC).", "def2-TZVPD single points in PySCF, in three functionals in SMD water, 3 runs (40 atoms): 715 to 918 s each on 8 vCPUs (AMD EPYC, Intel Xeon).", "relaxation with outer waters by B3LYP-D4 in C-PCM water, in PySCF (56 atoms): 1,533 s on 32 vCPUs (Intel Xeon).", "def2-TZVPD single points in PySCF, in three functionals in SMD water (56 atoms): 1,307 s on 32 vCPUs (Intel Xeon)."]}